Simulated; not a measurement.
{"series": "on several surfaces: first Hf(NEtMe)₄ binds at X–H and loses NEtMe as HNEtMe; then the grafted group loses NEtMe as HNEtMe to another X–H; and in this step H₂O replaces the grafted group's NEtMe with OH, releasing HNEtMe", "what_changes": "the surface", "about": "These values are gathered from the members' own records, and the series may have further members that aren't given here. A pair of members is compared in the methods that have both. The methods disagree on it if two put it in opposite orders, each by more than any stated margin, and it's otherwise too close to tell if one is within that margin. Signs are counted likewise. A percentage is null where the mean size is within the margin. Agreement between methods doesn't show that they're right.", "quantities": [{"quantity": "the barrier from the lowest earlier minimum on the surface to the saddle, in eV", "methods_and_checks": ["Plane-wave PAW DFT on slabs in the DFT code, with no zero-point terms. A learned potential proposed the structures, r²SCAN+rVV10 converged them, and any other method is a single point on those. This sort of step missed our check against measurements. Against 4 measured apparent activation energies, of silanes with silica's OH and of water with Al–CH₃, with zero-point terms added, r²SCAN+rVV10 was off by 0.27 eV on average (31% of their mean size), and too low in 2. On the same structures the error was 0.26 eV (30%) in HSE06-D3(BJ), 0.28 eV (33%) in rev-vdW-DF2, 0.48 eV (56%) in RPBE. Of 5 differences over 0.3 eV between those cases, r²SCAN+rVV10 had the right sign in 3, and was off by 0.45 eV (55%) on average. One reference was measured in supercritical CO₂, and one is our slope through two measured rates. No barrier of a metal precursor, or on a nitride, was checked. As a rough test of energies, one molecule's ligand exchanges in r²SCAN+rVV10 released this share of a whole cycle's measured heat, which includes the film's condensation: 72% for Al₂O₃. RPBE has no dispersion term, so can put a state that dispersion binds, as it does a large adsorbed molecule, far too high. The methods' agreement is therefore also counted without it."], "members": [{"member": "amorphous SiO₂ with 4.1 OH per nm²", "note": "Its first exchange was kept to paired silanols, and so may be at another site than that exchange's own record has. It lies at whichever site of one amorphous patch its own search chose, so a difference from another member can be that of their sites.", "r²SCAN+rVV10": 0.22, "HSE06-D3(BJ)": 0.21, "rev-vdW-DF2": 0.18, "RPBE": 0.2, "ωB97M-V": 0.34}, {"member": "hydroxylated monoclinic HfO₂(-111), with 2.3 terminal OH and 2.3 bridging OH per nm²", "note": "Its own record lists a doubt. Its largest rise ends at a product far above its lowest.", "r²SCAN+rVV10": 0.77, "HSE06-D3(BJ)": 0.82, "rev-vdW-DF2": 0.7, "RPBE": 0.64, "ωB97M-V": 0.92}], "agreement": {"margin": 0.03, "all methods but RPBE": {"on_each_member's_sign": {"agree": 2, "disagree": 0}, "on_each_pair's_order": {"agree": 1, "disagree": 0}}, "all methods": {"on_each_member's_sign": {"agree": 2, "disagree": 0}, "on_each_pair's_order": {"agree": 1, "disagree": 0}}, "HSE06-D3(BJ) against r²SCAN+rVV10": {"on_each_member's_sign": {"agree": 2, "disagree": 0}, "on_each_pair's_order": {"agree": 1, "disagree": 0}, "mean_difference": 0.02, "mean_absolute_difference_as_percent_of_the_mean_size": 6.1, "mean_absolute_difference_in_changes_between_members_as_percent_of_their_mean_size": 10.9}, "rev-vdW-DF2 against r²SCAN+rVV10": {"on_each_member's_sign": {"agree": 2, "disagree": 0}, "on_each_pair's_order": {"agree": 1, "disagree": 0}, "mean_difference": -0.055, "mean_absolute_difference_as_percent_of_the_mean_size": 11.1, "mean_absolute_difference_in_changes_between_members_as_percent_of_their_mean_size": 5.5}, "ωB97M-V against r²SCAN+rVV10": {"on_each_member's_sign": {"agree": 2, "disagree": 0}, "on_each_pair's_order": {"agree": 1, "disagree": 0}, "mean_difference": 0.135, "mean_absolute_difference_as_percent_of_the_mean_size": 27.3, "mean_absolute_difference_in_changes_between_members_as_percent_of_their_mean_size": 5.5}, "RPBE against r²SCAN+rVV10": {"on_each_member's_sign": {"agree": 2, "disagree": 0}, "on_each_pair's_order": {"agree": 1, "disagree": 0}, "mean_difference": -0.075, "mean_absolute_difference_as_percent_of_the_mean_size": 15.2, "mean_absolute_difference_in_changes_between_members_as_percent_of_their_mean_size": 20.0}}}, {"quantity": "the largest rise on the whole way from the reactants to the products, any desorption included, in eV", "methods_and_checks": ["Plane-wave PAW DFT on slabs in the DFT code, with no zero-point terms. A learned potential proposed the structures, r²SCAN+rVV10 converged them, and any other method is a single point on those. This sort of step missed our check against measurements. Against 4 measured apparent activation energies, of silanes with silica's OH and of water with Al–CH₃, with zero-point terms added, r²SCAN+rVV10 was off by 0.27 eV on average (31% of their mean size), and too low in 2. On the same structures the error was 0.26 eV (30%) in HSE06-D3(BJ), 0.28 eV (33%) in rev-vdW-DF2, 0.48 eV (56%) in RPBE. Of 5 differences over 0.3 eV between those cases, r²SCAN+rVV10 had the right sign in 3, and was off by 0.45 eV (55%) on average. One reference was measured in supercritical CO₂, and one is our slope through two measured rates. No barrier of a metal precursor, or on a nitride, was checked. As a rough test of energies, one molecule's ligand exchanges in r²SCAN+rVV10 released this share of a whole cycle's measured heat, which includes the film's condensation: 72% for Al₂O₃. RPBE has no dispersion term, so can put a state that dispersion binds, as it does a large adsorbed molecule, far too high. The methods' agreement is therefore also counted without it."], "members": [{"member": "amorphous SiO₂ with 4.1 OH per nm²", "note": "Its first exchange was kept to paired silanols, and so may be at another site than that exchange's own record has. It lies at whichever site of one amorphous patch its own search chose, so a difference from another member can be that of their sites.", "r²SCAN+rVV10": 1.17, "HSE06-D3(BJ)": 1.11, "rev-vdW-DF2": 1.01, "RPBE": 0.2, "ωB97M-V": 1.23}, {"member": "hydroxylated monoclinic HfO₂(-111), with 2.3 terminal OH and 2.3 bridging OH per nm²", "note": "Its own record lists a doubt. Its largest rise ends at a product far above its lowest.", "r²SCAN+rVV10": 1.44, "HSE06-D3(BJ)": 1.42, "rev-vdW-DF2": 1.18, "RPBE": 0.64, "ωB97M-V": 1.54}], "agreement": {"margin": 0.03, "all methods but RPBE": {"on_each_member's_sign": {"agree": 2, "disagree": 0}, "on_each_pair's_order": {"agree": 1, "disagree": 0}}, "all methods": {"on_each_member's_sign": {"agree": 2, "disagree": 0}, "on_each_pair's_order": {"agree": 1, "disagree": 0}}, "HSE06-D3(BJ) against r²SCAN+rVV10": {"on_each_member's_sign": {"agree": 2, "disagree": 0}, "on_each_pair's_order": {"agree": 1, "disagree": 0}, "mean_difference": -0.04, "mean_absolute_difference_as_percent_of_the_mean_size": 3.1, "mean_absolute_difference_in_changes_between_members_as_percent_of_their_mean_size": 14.8}, "rev-vdW-DF2 against r²SCAN+rVV10": {"on_each_member's_sign": {"agree": 2, "disagree": 0}, "on_each_pair's_order": {"agree": 1, "disagree": 0}, "mean_difference": -0.21, "mean_absolute_difference_as_percent_of_the_mean_size": 16.1, "mean_absolute_difference_in_changes_between_members_as_percent_of_their_mean_size": 37.0}, "ωB97M-V against r²SCAN+rVV10": {"on_each_member's_sign": {"agree": 2, "disagree": 0}, "on_each_pair's_order": {"agree": 1, "disagree": 0}, "mean_difference": 0.08, "mean_absolute_difference_as_percent_of_the_mean_size": 6.1, "mean_absolute_difference_in_changes_between_members_as_percent_of_their_mean_size": 14.8}, "RPBE against r²SCAN+rVV10": {"on_each_member's_sign": {"agree": 2, "disagree": 0}, "on_each_pair's_order": {"agree": 1, "disagree": 0}, "mean_difference": -0.885, "mean_absolute_difference_as_percent_of_the_mean_size": 67.8, "mean_absolute_difference_in_changes_between_members_as_percent_of_their_mean_size": 63.0}}}, {"quantity": "the saddle's energy from the gas, in eV", "methods_and_checks": ["Plane-wave PAW DFT on slabs in the DFT code, with no zero-point terms. A learned potential proposed the structures, r²SCAN+rVV10 converged them, and any other method is a single point on those. This sort of step missed our check against measurements. Against 4 measured apparent activation energies, of silanes with silica's OH and of water with Al–CH₃, with zero-point terms added, r²SCAN+rVV10 was off by 0.27 eV on average (31% of their mean size), and too low in 2. On the same structures the error was 0.26 eV (30%) in HSE06-D3(BJ), 0.28 eV (33%) in rev-vdW-DF2, 0.48 eV (56%) in RPBE. Of 5 differences over 0.3 eV between those cases, r²SCAN+rVV10 had the right sign in 3, and was off by 0.45 eV (55%) on average. One reference was measured in supercritical CO₂, and one is our slope through two measured rates. No barrier of a metal precursor, or on a nitride, was checked. As a rough test of energies, one molecule's ligand exchanges in r²SCAN+rVV10 released this share of a whole cycle's measured heat, which includes the film's condensation: 72% for Al₂O₃. RPBE has no dispersion term, so can put a state that dispersion binds, as it does a large adsorbed molecule, far too high. The methods' agreement is therefore also counted without it."], "members": [{"member": "amorphous SiO₂ with 4.1 OH per nm²", "note": "Its first exchange was kept to paired silanols, and so may be at another site than that exchange's own record has. It lies at whichever site of one amorphous patch its own search chose, so a difference from another member can be that of their sites.", "r²SCAN+rVV10": -0.69, "HSE06-D3(BJ)": -0.55, "rev-vdW-DF2": -0.56, "RPBE": 0.01, "ωB97M-V": -0.54}, {"member": "hydroxylated monoclinic HfO₂(-111), with 2.3 terminal OH and 2.3 bridging OH per nm²", "note": "Its own record lists a doubt. Its largest rise ends at a product far above its lowest.", "r²SCAN+rVV10": -0.62, "HSE06-D3(BJ)": -0.45, "rev-vdW-DF2": -0.49, "RPBE": 0.04, "ωB97M-V": -0.39}], "agreement": {"margin": 0.03, "all methods but RPBE": {"on_each_member's_sign": {"agree": 2, "disagree": 0}, "on_each_pair's_order": {"agree": 1, "disagree": 0}}, "all methods": {"on_each_member's_sign": {"agree": 0, "disagree": 1, "too_close_to_tell": 1}, "on_each_pair's_order": {"agree": 0, "disagree": 0, "too_close_to_tell": 1}}, "HSE06-D3(BJ) against r²SCAN+rVV10": {"on_each_member's_sign": {"agree": 2, "disagree": 0}, "on_each_pair's_order": {"agree": 1, "disagree": 0}, "mean_difference": 0.155, "mean_absolute_difference_as_percent_of_the_mean_size": 23.7, "mean_absolute_difference_in_changes_between_members_as_percent_of_their_mean_size": 42.9}, "rev-vdW-DF2 against r²SCAN+rVV10": {"on_each_member's_sign": {"agree": 2, "disagree": 0}, "on_each_pair's_order": {"agree": 1, "disagree": 0}, "mean_difference": 0.13, "mean_absolute_difference_as_percent_of_the_mean_size": 19.8, "mean_absolute_difference_in_changes_between_members_as_percent_of_their_mean_size": 0.0}, "ωB97M-V against r²SCAN+rVV10": {"on_each_member's_sign": {"agree": 2, "disagree": 0}, "on_each_pair's_order": {"agree": 1, "disagree": 0}, "mean_difference": 0.19, "mean_absolute_difference_as_percent_of_the_mean_size": 29.0, "mean_absolute_difference_in_changes_between_members_as_percent_of_their_mean_size": 114.3}, "RPBE against r²SCAN+rVV10": {"on_each_member's_sign": {"agree": 0, "disagree": 1, "too_close_to_tell": 1}, "on_each_pair's_order": {"agree": 0, "disagree": 0, "too_close_to_tell": 1}, "mean_difference": 0.68, "mean_absolute_difference_as_percent_of_the_mean_size": 103.8, "mean_absolute_difference_in_changes_between_members_as_percent_of_their_mean_size": 57.1}}}, {"quantity": "the adsorption energy, in eV", "methods_and_checks": ["Plane-wave PAW DFT on slabs in the DFT code, with no zero-point terms. A learned potential proposed the structures, r²SCAN+rVV10 converged them, and any other method is a single point on those. This sort of step missed our check against measurements. Against 4 measured apparent activation energies, of silanes with silica's OH and of water with Al–CH₃, with zero-point terms added, r²SCAN+rVV10 was off by 0.27 eV on average (31% of their mean size), and too low in 2. On the same structures the error was 0.26 eV (30%) in HSE06-D3(BJ), 0.28 eV (33%) in rev-vdW-DF2, 0.48 eV (56%) in RPBE. Of 5 differences over 0.3 eV between those cases, r²SCAN+rVV10 had the right sign in 3, and was off by 0.45 eV (55%) on average. One reference was measured in supercritical CO₂, and one is our slope through two measured rates. No barrier of a metal precursor, or on a nitride, was checked. As a rough test of energies, one molecule's ligand exchanges in r²SCAN+rVV10 released this share of a whole cycle's measured heat, which includes the film's condensation: 72% for Al₂O₃. RPBE has no dispersion term, so can put a state that dispersion binds, as it does a large adsorbed molecule, far too high. The methods' agreement is therefore also counted without it."], "members": [{"member": "amorphous SiO₂ with 4.1 OH per nm²", "note": "Its first exchange was kept to paired silanols, and so may be at another site than that exchange's own record has. It lies at whichever site of one amorphous patch its own search chose, so a difference from another member can be that of their sites.", "r²SCAN+rVV10": -0.91, "HSE06-D3(BJ)": -0.76, "rev-vdW-DF2": -0.74, "RPBE": -0.18, "ωB97M-V": -0.87}, {"member": "hydroxylated monoclinic HfO₂(-111), with 2.3 terminal OH and 2.3 bridging OH per nm²", "note": "Its own record lists a doubt. Its largest rise ends at a product far above its lowest.", "r²SCAN+rVV10": -1.4, "HSE06-D3(BJ)": -1.26, "rev-vdW-DF2": -1.19, "RPBE": -0.6, "ωB97M-V": -1.32}], "agreement": {"margin": 0.03, "all methods but RPBE": {"on_each_member's_sign": {"agree": 2, "disagree": 0}, "on_each_pair's_order": {"agree": 1, "disagree": 0}}, "all methods": {"on_each_member's_sign": {"agree": 2, "disagree": 0}, "on_each_pair's_order": {"agree": 1, "disagree": 0}}, "HSE06-D3(BJ) against r²SCAN+rVV10": {"on_each_member's_sign": {"agree": 2, "disagree": 0}, "on_each_pair's_order": {"agree": 1, "disagree": 0}, "mean_difference": 0.145, "mean_absolute_difference_as_percent_of_the_mean_size": 12.6, "mean_absolute_difference_in_changes_between_members_as_percent_of_their_mean_size": 2.0}, "rev-vdW-DF2 against r²SCAN+rVV10": {"on_each_member's_sign": {"agree": 2, "disagree": 0}, "on_each_pair's_order": {"agree": 1, "disagree": 0}, "mean_difference": 0.19, "mean_absolute_difference_as_percent_of_the_mean_size": 16.5, "mean_absolute_difference_in_changes_between_members_as_percent_of_their_mean_size": 8.2}, "ωB97M-V against r²SCAN+rVV10": {"on_each_member's_sign": {"agree": 2, "disagree": 0}, "on_each_pair's_order": {"agree": 1, "disagree": 0}, "mean_difference": 0.06, "mean_absolute_difference_as_percent_of_the_mean_size": 5.2, "mean_absolute_difference_in_changes_between_members_as_percent_of_their_mean_size": 8.2}, "RPBE against r²SCAN+rVV10": {"on_each_member's_sign": {"agree": 2, "disagree": 0}, "on_each_pair's_order": {"agree": 1, "disagree": 0}, "mean_difference": 0.765, "mean_absolute_difference_as_percent_of_the_mean_size": 66.2, "mean_absolute_difference_in_changes_between_members_as_percent_of_their_mean_size": 14.3}}}, {"quantity": "the reaction energy, in eV", "methods_and_checks": ["Plane-wave PAW DFT on slabs in the DFT code, with no zero-point terms. A learned potential proposed the structures, r²SCAN+rVV10 converged them, and any other method is a single point on those. This sort of step missed our check against measurements. Against 4 measured apparent activation energies, of silanes with silica's OH and of water with Al–CH₃, with zero-point terms added, r²SCAN+rVV10 was off by 0.27 eV on average (31% of their mean size), and too low in 2. On the same structures the error was 0.26 eV (30%) in HSE06-D3(BJ), 0.28 eV (33%) in rev-vdW-DF2, 0.48 eV (56%) in RPBE. Of 5 differences over 0.3 eV between those cases, r²SCAN+rVV10 had the right sign in 3, and was off by 0.45 eV (55%) on average. One reference was measured in supercritical CO₂, and one is our slope through two measured rates. No barrier of a metal precursor, or on a nitride, was checked. As a rough test of energies, one molecule's ligand exchanges in r²SCAN+rVV10 released this share of a whole cycle's measured heat, which includes the film's condensation: 72% for Al₂O₃. RPBE has no dispersion term, so can put a state that dispersion binds, as it does a large adsorbed molecule, far too high. The methods' agreement is therefore also counted without it."], "members": [{"member": "amorphous SiO₂ with 4.1 OH per nm²", "note": "In RPBE another of its products lies lower. Its first exchange was kept to paired silanols, and so may be at another site than that exchange's own record has. It lies at whichever site of one amorphous patch its own search chose, so a difference from another member can be that of their sites.", "r²SCAN+rVV10": -0.41, "HSE06-D3(BJ)": -0.41, "rev-vdW-DF2": -0.42, "RPBE": -0.79, "ωB97M-V": -0.4}, {"member": "hydroxylated monoclinic HfO₂(-111), with 2.3 terminal OH and 2.3 bridging OH per nm²", "note": "Its own record lists a doubt. Its largest rise ends at a product far above its lowest.", "r²SCAN+rVV10": -0.71, "HSE06-D3(BJ)": -0.58, "rev-vdW-DF2": -0.7, "RPBE": -1.5, "ωB97M-V": -0.62}], "agreement": {"margin": 0.03, "all methods but RPBE": {"on_each_member's_sign": {"agree": 2, "disagree": 0}, "on_each_pair's_order": {"agree": 1, "disagree": 0}}, "all methods": {"on_each_member's_sign": {"agree": 2, "disagree": 0}, "on_each_pair's_order": {"agree": 1, "disagree": 0}}, "HSE06-D3(BJ) against r²SCAN+rVV10": {"on_each_member's_sign": {"agree": 2, "disagree": 0}, "on_each_pair's_order": {"agree": 1, "disagree": 0}, "mean_difference": 0.065, "mean_absolute_difference_as_percent_of_the_mean_size": 11.6, "mean_absolute_difference_in_changes_between_members_as_percent_of_their_mean_size": 43.3}, "rev-vdW-DF2 against r²SCAN+rVV10": {"on_each_member's_sign": {"agree": 2, "disagree": 0}, "on_each_pair's_order": {"agree": 1, "disagree": 0}, "mean_difference": 0.0, "mean_absolute_difference_as_percent_of_the_mean_size": 1.8, "mean_absolute_difference_in_changes_between_members_as_percent_of_their_mean_size": 6.7}, "ωB97M-V against r²SCAN+rVV10": {"on_each_member's_sign": {"agree": 2, "disagree": 0}, "on_each_pair's_order": {"agree": 1, "disagree": 0}, "mean_difference": 0.05, "mean_absolute_difference_as_percent_of_the_mean_size": 8.9, "mean_absolute_difference_in_changes_between_members_as_percent_of_their_mean_size": 26.7}, "RPBE against r²SCAN+rVV10": {"on_each_member's_sign": {"agree": 2, "disagree": 0}, "on_each_pair's_order": {"agree": 1, "disagree": 0}, "mean_difference": -0.585, "mean_absolute_difference_as_percent_of_the_mean_size": 104.5, "mean_absolute_difference_in_changes_between_members_as_percent_of_their_mean_size": 136.7}}}]}